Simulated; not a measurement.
{"formula": "La6NiIr2", "space_group": "P2_1/c", "property": "relaxed structure and formation energy", "method": {"name": "r²SCAN", "program": "our DFT code", "known_error": "On alloys and other crystals with few anions or none in our tests, it missed measured formation enthalpies by 0.05 eV per atom and volumes by 1.5% on average. Its competing phases and elements may have used any of our builds. Put on one zero, their energies agreed within 0.13 meV per atom in nine of ten, but about one magnetic run in fifty ended in another state."}, "notes": ["A learned potential took the relaxation's first steps, and DFT finished it. No distortion of lower symmetry was looked for, except any that an order of spins or orbitals brings, so the crystal may be unstable against one.", "The values with spin–orbit coupling rest on a further run, with no atom moved. All the others leave it out. In our tests on six compounds, our DFT code and VASP differed by 0.01 eV per atom on average in the coupling's effect on the formation energy.", "The hull is built from a list of measured and predicted phases of these elements, in the same method. Most of those were relaxed by a learned potential and then loosely by DFT, which in a few left the potential's cell as it was.", "In our tests the cohesive energies of 22 transition metals missed by 0.4 eV per atom on average, and a compound carries its elements' errors in proportion.", "The states at the Fermi level are averaged over about 0.1 eV.", "A label such as La1 counts that element's sites, in the structure's order.", "The formation energy is relative to double hcp La, ferromagnetic fcc Ni and fcc Ir.", "Our list of phases has no other structure of this formula, so none was compared."], "values": {"formation_energy_eV_per_atom": -0.494, "energy_above_hull_meV_per_atom": 39, "cohesive_energy_eV_per_atom": 5.21, "band_gap_eV": 0.0, "states_at_fermi_level_per_eV_per_atom": 1.02, "unenhanced_sommerfeld_coefficient_mJ_per_K2_per_mol_of_atoms": 2.41, "density_g_per_cm3": 7.77, "volume_Å3_per_atom": 30.31, "magnetic_order": "none", "formation_energy_with_spin_orbit_eV_per_atom": -0.48, "band_gap_with_spin_orbit_eV": 0.0, "states_at_fermi_level_with_spin_orbit_per_eV_per_atom": 1.02, "dimensions_of_bonding": 3, "is_polar": false, "nearest_neighbours_Å": {"La–Ni": 2.69, "La–Ir": 2.84}, "neighbours": {"La1": "1 Ni at 2.85 Å, 2 Ir at 2.87 and 2.93 Å and 10 La at 3.85 to 4.14 Å", "La2": "2 Ir at 2.84 and 3.08 Å, 1 Ni at 2.90 Å and 10 La at 3.66 to 4.14 Å", "La3": "1 Ni at 2.69 Å, 3 Ir (1 at 2.87, 1 at 3.27 and 1 at 3.34 Å) and 8 La at 3.66 to 3.95 Å", "Ni": "6 La (2 at 2.69, 2 at 2.85 and 2 at 2.90 Å) [octahedron, angles 85 to 95°]", "Ir": "7 La at 2.84 to 3.34 Å"}, "lowest_mixture_of_other_formulas": [{"formula": "La7Ir3", "space_group": "P6_3mc", "share_of_atoms": 0.741, "formation_energy_eV_per_atom": -0.635, "structure_is_from": "the Materials Project"}, {"formula": "LaNi", "space_group": "Cmcm", "share_of_atoms": 0.167, "formation_energy_eV_per_atom": -0.264, "structure_is_from": "the Materials Project"}, {"formula": "La7Ni3", "space_group": "P6_3mc", "share_of_atoms": 0.093, "formation_energy_eV_per_atom": -0.2, "structure_is_from": "the Materials Project"}], "energy_above_that_mixture_meV_per_atom": 39}, "structure": {"cell": {"a": 6.959, "b": 7.394, "c": 12.28, "beta": 120.31}, "sites": [["La", "4e", 0.0783, 0.064, 0.2481], ["La", "4e", 0.2775, 0.6799, 0.0926], ["La", "4e", 0.3807, 0.1758, 0.0626], ["Ni", "2a", 0, 0, 0], ["Ir", "4e", 0.3275, 0.1094, 0.7856]], "relaxed_in": "r²SCAN", "before_relaxation": {"source": "a calculated one from the Alexandria database", "space_group": "P2_1/c", "cell": {"a": 6.931, "b": 7.455, "c": 12.212, "beta": 120.58}, "sites": [["La", "4e", 0.0815, 0.058, 0.2504], ["La", "4e", 0.2649, 0.6778, 0.0869], ["La", "4e", 0.3889, 0.1782, 0.0647], ["Ni", "2a", 0, 0, 0], ["Ir", "4e", 0.3287, 0.1137, 0.7837]]}}, "notes_on_the_results": {"notes": ["The relaxed crystal is itself among the listed phases, one from Alexandria.", "No lower state came from starting with parallel or opposed spins."]}, "run_times": {"relaxation_and_ground_state": ["The learned potential PET-OMat, first guess at the structure, which DFT may not use (18 atoms): 8 s on 4 vCPUs (AMD EPYC).", "Our DFT code, r²SCAN single point (18 atoms, 24 k-points, spin-polarised): 2.5 min on 4 vCPUs (Intel Xeon).", "Our DFT code, r²SCAN single point, 19 runs (18 atoms): from 23 s (60 k-points, light settings) to 3.2 min (60 k-points, spin-polarised, light settings) on 16 vCPUs, summing to 22 min.", "Our DFT code, r²SCAN relaxation (18 atoms, 72 k-points, 7 steps): 81 s on 16 vCPUs (Intel Xeon).", "Our DFT code, r²SCAN single point with band energies (18 atoms, 90 k-points, bands at 159 k-points): 82 s on 16 vCPUs (Intel Xeon).", "Our DFT code, r²SCAN single point with density of states (18 atoms, 36 k-points, 288-point k-mesh for the density of states): 45 s on 16 vCPUs (Intel Xeon).", "Our DFT code, r²SCAN+SOC single point with density of states (18 atoms, 36 k-points, 288-point k-mesh for the density of states): 3.5 min on 16 vCPUs (Intel Xeon).", "Together these used 8.0 vCPU-hours."]}}